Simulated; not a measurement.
{"formula": "Ba2PrSbO6", "space_group": "R-3", "property": "band gap", "method": {"name": "HSE06, without phonons or spin–orbit coupling, but for the values that name the coupling", "program": "our DFT code"}, "notes": ["Real 4f levels can lie within the gap, and absorb light below it.", "Coordinates of k are in the reciprocal axes of the conventional cell.", "The remaining notes are on the crystal's structure and ground state.", "Pr is calculated as trivalent, with its 4f electrons held in the core, so their moment and levels are left out. Its PAW file is pslibrary's, regenerated with an added f projector that was set by agreement with VASP.", "The ground state's values with spin–orbit coupling are our DFT code's without it, plus the changes that VASP finds in r²SCAN, since our DFT code can't add it with our PAW files that hold 4f electrons in the core."], "caution": "Some of these results are doubtful; see the notes after them.", "values": {"band_gap_eV": 5.71, "gap_type": "indirect", "valence_top_at": "zone-boundary point k = (0, 0.5, 1)", "conduction_bottom_at": "Γ", "least_direct_gap_eV": 5.81, "least_direct_gap_at": "zone-boundary point k = (0, 0.5, 1)", "band_gap_with_spin_orbit_eV": 5.71, "least_direct_gap_with_spin_orbit_eV": 5.81}, "structure": {"cell": {"a": 6.116, "c": 14.831}, "sites": [["Ba", "6c", 0, 0, 0.2514], ["Pr", "3a", 0, 0, 0], ["Sb", "3b", 0, 0, 0.5], ["O", "18f", 0.0296, 0.4686, 0.2441]], "relaxed_in": "r²SCAN", "starting_structure": "a calculated one from the Materials Project"}, "ground_state": {"method": "r²SCAN", "program": "our DFT code", "energy_above_hull_meV_per_atom": 0, "band_gap_eV": 4.77, "band_gap_with_spin_orbit_eV": 4.77, "magnetic_order_without_4f_moments": "none"}, "notes_on_the_results": {"notes": ["Spin–orbit coupling doesn't change the gap in VASP's r²SCAN on this structure, and so is taken not to change HSE06's. That is only an estimate. The least direct gap with it is estimated in the same way. The coupling can't be added in our DFT code, since our PAW files with 4f electrons in the core are only scalar-relativistic."], "on_the_method": {"known_error": "In our tests on crystals other than halides to which it gave 4 to 6 eV, HSE06 missed 14 measured band gaps by 0.4 eV on average, nearly always too narrow, and 28 edges of absorption by as much, either way."}}, "run_times": {"this_property": ["Our DFT code, HSE06 single point with band energies (10 atoms, 3×3×3 k-mesh, bands at 3 k-points): 28 s on 16 vCPUs (Intel Xeon)."]}}